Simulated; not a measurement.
{"formula": "C4H12N14O2", "space_group": "P2_1/c", "property": "Bader charges", "method": {"name": "r²SCAN+rVV10, with Bader's analysis of the density", "program": "our DFT code", "known_error": "In our tests on over 100 crystals, our DFT code's and VASP's mean charges of an element differed by 0.01 e in the median, and by about 0.3 e at most, in perchlorates, where our DFT code's match a calculation with all the electrons."}, "notes": ["Sites are numbered by element in the order of the structure's list, and are given only where an element's atoms differ by 0.05 e or more.", "A Bader charge is not an oxidation state: in a salt it's usually smaller, and in an alloy it also counts how the atoms share the space.", "Our own script averages the atoms' charges, and gives any maximum of the density on a bond between two like atoms of a non-metal or metalloid to those atoms.", "The remaining notes are on the crystal's structure and ground state.", "In a crystal of molecules, the gap in r²SCAN+rVV10 was typically 35 to 45% narrower than by G₀W₀ in our tests."], "values": {"mean_charges_e": {"C": 1.44, "H": 0.49, "O": -0.65, "N": -0.74}, "charges_of_unlike_sites_e": {"C1": 1.03, "C2": 1.85, "H1": 0.51, "H2": 0.48, "H3": 0.46, "H4": 0.49, "H5": 0.52, "H6": 0.52, "N1": -0.15, "N2": -0.17, "N3": -0.68, "N4": -0.2, "N5": -1.33, "N6": -1.33, "N7": -1.34}, "mean_basin_volumes_Å3": {"C": 5.3, "H": 2.8, "O": 15.6, "N": 13.7}}, "structure": {"cell": {"a": 3.471, "b": 17.162, "c": 9.432, "beta": 98.91}, "sites": [["C", "4e", 0.0154, 0.0234, 0.4385], ["C", "4e", 0.4707, 0.168, 0.9203], ["H", "4e", 0.2226, 0.1709, 0.7112], ["H", "4e", 0.2334, 0.2599, 0.803], ["H", "4e", 0.2941, 0.6837, 0.3726], ["H", "4e", 0.2824, 0.5695, 0.4928], ["H", "4e", 0.4755, 0.7312, 0.963], ["H", "4e", 0.4402, 0.0593, 0.8326], ["O", "4e", 0.3802, 0.1306, 0.5514], ["N", "4e", 0.0288, 0.5679, 0.2747], ["N", "4e", 0.1619, 0.121, 0.3085], ["N", "4e", 0.1235, 0.5077, 0.1988], ["N", "4e", 0.194, 0.0939, 0.4433], ["N", "4e", 0.262, 0.2011, 0.8055], ["N", "4e", 0.3985, 0.7113, 0.4649], ["N", "4e", 0.4531, 0.5923, 0.5798]], "relaxed_in": "r²SCAN+rVV10", "starting_structure": "a measured one from the Crystallography Open Database"}, "ground_state": {"method": "r²SCAN+rVV10", "program": "our DFT code", "energy_above_hull_meV_per_atom": 236, "magnetic_order": "none"}, "notes_on_the_results": {"notes": ["The remaining notes are on the crystal's structure and ground state.", "Its volume ends 5% smaller than in the measured structure from which it began. The calculation leaves out thermal and zero-point expansion."]}, "run_times": {"this_property": ["Our DFT code, r²SCAN+rVV10 single point with Bader charges (64 atoms, 88 k-points): 23 s on 16 vCPUs (AMD EPYC)."]}}